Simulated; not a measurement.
{"material": "amorphous SiO₂/largely crystalline HfO₂ with an oxide layer of 75% Ba and 25% Rb", "family": "dipole layers between amorphous silica and largely crystalline hafnia", "design": {"dopant": "Ba", "codopant": "Rb", "share": 25}, "added_cations_1e14_per_cm2": {"Ba": 5.44, "Rb": 1.81}, "method": "Learned potentials made this structure. NEP89 quenched the two films, and PET-MAD relaxed them, and then, with every mass set to 25 u, melted the middle of the stack at 5000 K, held it at 3200 K for 4.5 ps, cooled it to 1400 K in 9 ps and then to 100 K, and relaxed it. r²SCAN at 500 eV (PAW, Γ point, dipole correction) then relaxed it for up to 12 steps, towards 0.12 eV/Å. Atoms tagged 0 stayed where the potentials put them, and those tagged 2 moved as one body. The undoped stacks' and crystalline oxides' values were calculated beforehand in the DFT code, with the same PAW files. A threshold shift is the vacuum step of a blank, which is the same stack with a layer of HfO₂, less this stack's.", "check_against_measurements": "This method missed its check: for six elements, differences between mean shifts were 0.32 V off, where 0.25 was allowed and predicting no change gives 0.44. That supports a large change's direction, and not its size. The other quantities are unchecked. No measured shift was compared for Ba. No measured shift was compared for Rb.", "limits": "There is no silicon channel, gate metal or fixed charge, and the layer was put at the interface by hand. The potentials have no explicit long-range electrostatics. PET-MAD's energies favour large dipoles more than r²SCAN's do, so it probably exaggerates differences between layers. The slab's free faces can set its gap. The melt's height is fixed by an assumed volume for each oxide, which the added thickness mostly repeats.", "note": "This is one small glass. Its step scatters from glass to glass by 0.6 to 1.2 V, depending on the layer, so only the mean of many is a prediction. A state's shares are as the DFT code divides it among the atoms, and another division would give other shares.", "zero_of_the_shifts": "The blank only adds HfO₂ to HfO₂, which should shift nothing, yet its vacuum step lies 0.26 ± 0.05 V from that of the stack with no layer, for an unknown cause. So the zero of these shifts is unsure by about that much, and those from the blank were mostly more negative than the measured ones.", "threshold_shift_of_all_cells_V": {"mean": -1.419, "standard_error": 0.091, "cells": 123, "mean_from_the_stack_with_no_layer": -1.155}, "r2SCAN": {"vacuum_step_hafnia_less_silica_eV": -1.305, "slab_gap_eV": 3.846, "highest_filled_state_shares": {"Si": 0.04, "O": 0.95, "Hf": 0.0, "Ba": 0.01, "Rb": 0.0}, "lowest_empty_state_shares": {"Si": 0.03, "O": 0.54, "Hf": 0.15, "Ba": 0.13, "Rb": 0.14}, "threshold_shift_V": -0.389, "largest_force_left_eV_per_angstrom": 0.11, "dopants": {"Ba": {"effective_coordination_number": 5.03, "oxygen_bond_angstrom": 2.67, "share_of_its_oxygens_on_Si": 0.77, "share_of_its_oxygens_on_Hf": 0.38}, "Rb": {"effective_coordination_number": 4.27, "oxygen_bond_angstrom": 2.838, "share_of_its_oxygens_on_Si": 0.89, "share_of_its_oxygens_on_Hf": 0.33}}, "Si_O_Si_bridges": 40, "oxygens_on_one_Si": 16, "O_O_bonds": 0}, "structure_from_the_learned_potentials": {"cell_angstrom": [10.5, 10.5, 30.0], "elements": "Si O O O O O Si O O O O O Si Si O Si O O O Si O O O Si O Si Si Si O O Si Si O Si Si Si O O O Si Si O Si O O Si O O O O O Si O Si O O O O Si O Si O Si O O O O O O O O O O O O O O O Hf Hf O O O O O Hf Hf Hf Hf O O O O O O O Hf O Hf Hf O Hf O Hf Hf O O O O O Hf O O O O O O Hf O O O Hf O O Hf Hf O Hf O O Hf O Hf Hf O Hf O O O O O O Hf Hf Ba O Rb O O Ba O Rb O Ba Ba Ba Ba O O", "tags": "110111110011111110000100100001110110001000001000001010101010001011100111111222121221212111212211212222212221112112122112121111122212212211122211111111111111111", "positions_angstrom": [[9.499, 1.041, 11.869], [3.367, 3.686, 12.227], [5.498, 1.942, 8.004], [5.818, 6.554, 14.444], [8.044, 1.82, 12.072], [3.832, 7.411, 10.314], [3.242, 5.995, 9.796], [7.852, 9.166, 13.688], [8.62, 5.064, 6.904], [3.021, 6.167, 8.21], [10.348, 8.172, 13.211], [8.164, 4.498, 11.848], [4.857, 8.598, 10.749], [7.221, 3.221, 12.401], [3.728, 6.216, 12.959], [8.894, 7.002, 17.178], [5.367, 8.213, 12.307], [2.45, 4.68, 6.001], [6.457, 4.384, 8.233], [3.416, 8.642, 6.465], [3.221, 0.674, 7.644], [7.995, 5.874, 9.582], [1.993, 8.897, 7.261], [6.089, 3.212, 7.182], [2.84, 9.156, 16.982], [8.752, 9.887, 7.526], [2.376, 6.126, 6.696], [6.188, 8.374, 8.016], [5.011, 3.895, 6.178], [3.877, 2.064, 10.146], [2.584, 5.151, 12.427], [4.374, 3.412, 10.947], [9.232, 0.253, 6.227], [7.649, 5.933, 11.153], [8.929, 8.66, 12.615], [0.744, 7.982, 7.788], [3.233, 3.182, 7.997], [9.786, 8.64, 7.699], [0.991, 7.752, 9.344], [7.53, 5.58, 8.02], [8.826, 3.444, 6.805], [0.48, 1.343, 7.844], [0.002, 1.269, 6.285], [3.533, 9.895, 5.435], [2.094, 5.631, 10.932], [3.462, 3.5, 6.397], [7.404, 2.807, 6.334], [4.726, 8.61, 7.398], [8.807, 0.345, 8.846], [3.287, 2.171, 5.491], [7.802, 5.763, 17.061], [3.953, 1.818, 8.546], [9.178, 9.924, 11.544], [2.821, 0.724, 6.038], [4.295, 4.751, 10.034], [9.991, 2.781, 5.878], [5.86, 3.058, 11.485], [9.069, 2.975, 8.347], [5.315, 6.688, 12.941], [6.768, 6.92, 7.598], [9.789, 1.638, 8.904], [0.836, 6.633, 6.857], [3.69, 0.082, 16.989], [7.237, 9.408, 7.352], [4.128, 9.97, 11.005], [10.203, 1.662, 10.476], [10.483, 1.152, 13.092], [3.229, 7.18, 5.784], [1.272, 0.677, 5.524], [8.399, 7.21, 11.844], [6.859, 3.309, 13.948], [6.08, 8.546, 9.647], [1.149, 5.37, 20.618], [9.063, 5.393, 20.879], [1.437, 3.673, 18.774], [10.128, 5.368, 24.516], [2.07, 5.374, 24.555], [7.639, 3.626, 22.747], [2.523, 1.978, 19.067], [0.922, 0.119, 24.136], [9.198, 0.227, 18.951], [10.165, 3.618, 22.559], [2.072, 8.868, 24.555], [9.055, 1.862, 20.961], [4.872, 5.38, 24.497], [0.063, 0.123, 20.443], [3.503, 8.873, 23.021], [0.036, 3.675, 20.424], [2.738, 5.359, 18.924], [1.088, 8.796, 20.637], [4.874, 1.88, 24.499], [1.518, 7.096, 18.763], [10.164, 7.12, 22.559], [4.913, 7.125, 22.538], [3.773, 1.801, 20.78], [6.324, 8.958, 20.716], [8.756, 5.376, 23.043], [3.355, 5.464, 16.995], [8.755, 1.876, 23.043], [0.923, 7.121, 24.138], [7.641, 7.128, 22.748], [6.164, 0.128, 24.131], [4.872, 8.877, 24.495], [2.581, 8.81, 19.163], [0.924, 3.62, 24.138], [2.384, 0.12, 22.737], [4.912, 3.623, 22.542], [4.115, 0.005, 18.646], [9.36, 6.826, 18.767], [3.837, 5.37, 20.769], [6.165, 3.627, 24.13], [1.068, 1.932, 20.61], [4.084, 7.275, 18.896], [7.312, 5.378, 24.56], [6.343, 1.886, 20.728], [2.387, 3.623, 22.74], [10.128, 8.876, 24.515], [7.83, 9.022, 19.266], [6.346, 5.289, 20.63], [2.074, 1.869, 24.555], [1.447, 5.079, 13.537], [6.165, 7.128, 24.127], [6.81, 7.177, 19.073], [4.848, 10.466, 15.877], [5.289, 7.129, 20.468], [7.814, 5.257, 19.216], [1.536, 0.114, 18.991], [3.504, 1.873, 23.023], [7.315, 1.879, 24.565], [7.637, 0.129, 22.749], [5.191, 3.602, 20.412], [7.312, 8.879, 24.561], [3.503, 5.375, 23.023], [5.206, 0.14, 20.419], [2.384, 7.123, 22.736], [8.755, 8.879, 23.042], [9.077, 8.817, 20.829], [6.707, 0.183, 18.887], [3.972, 3.539, 18.841], [4.912, 0.126, 22.542], [10.132, 1.87, 24.512], [10.163, 0.116, 22.556], [0.078, 7.038, 20.427], [7.868, 1.877, 19.374], [2.052, 7.001, 15.6], [8.175, 8.481, 17.225], [1.863, 2.426, 14.481], [6.12, 5.911, 11.733], [3.784, 8.969, 20.856], [1.504, 9.217, 11.108], [10.062, 6.911, 16.106], [9.861, 10.036, 15.559], [2.869, 1.486, 16.998], [5.547, 4.117, 16.228], [5.899, 0.162, 13.314], [5.633, 7.926, 16.639], [9.465, 5.704, 13.93], [6.639, 3.54, 18.749], [9.118, 3.564, 18.978]]}, "structure_after_r2SCAN": {"cell_angstrom": [10.5, 10.5, 30.0], "elements": "Si O O O O O Si O O O O O Si Si O Si O O O Si O O O Si O Si Si Si O O Si Si O Si Si Si O O O Si Si O Si O O Si O O O O O Si O Si O O O O Si O Si O Si O O O O O O O O O O O O O O O Hf Hf O O O O O Hf Hf Hf Hf O O O O O O O Hf O Hf Hf O Hf O Hf Hf O O O O O Hf O O O O O O Hf O O O Hf O O Hf Hf O Hf O O Hf O Hf Hf O Hf O O O O O O Hf Hf Ba O Rb O O Ba O Rb O Ba Ba Ba Ba O O", "tags": "110111110011111110000100100001110110001000001000001010101010001011100111111222121221212111212211212222212221112112122112121111122212212211122211111111111111111", "positions_angstrom": [[9.693, 1.078, 11.806], [3.6, 3.612, 12.194], [5.498, 1.942, 8.004], [6.195, 6.381, 14.21], [8.25, 1.866, 11.843], [3.896, 7.391, 10.276], [3.315, 5.96, 9.773], [8.151, 8.948, 13.699], [8.62, 5.064, 6.904], [3.021, 6.167, 8.21], [10.688, 8.227, 12.913], [8.418, 4.522, 11.707], [4.927, 8.555, 10.739], [7.449, 3.259, 12.192], [4.025, 6.118, 12.794], [9.941, 7.137, 16.714], [5.535, 8.16, 12.248], [2.45, 4.68, 6.001], [6.457, 4.384, 8.233], [3.416, 8.642, 6.465], [3.221, 0.674, 7.644], [8.197, 5.891, 9.467], [1.993, 8.897, 7.261], [6.089, 3.212, 7.182], [3.828, 9.296, 16.488], [8.752, 9.887, 7.526], [2.376, 6.126, 6.696], [6.188, 8.374, 8.016], [5.011, 3.895, 6.178], [3.956, 2.033, 10.141], [2.828, 5.071, 12.372], [4.544, 3.388, 10.869], [9.232, 0.253, 6.227], [7.91, 5.952, 11.036], [9.189, 8.626, 12.522], [0.744, 7.982, 7.788], [3.233, 3.182, 7.997], [9.786, 8.64, 7.699], [0.998, 7.735, 9.334], [7.53, 5.58, 8.02], [8.826, 3.444, 6.805], [0.48, 1.343, 7.844], [0.002, 1.269, 6.285], [3.533, 9.895, 5.435], [2.214, 5.544, 10.925], [3.462, 3.5, 6.397], [7.404, 2.807, 6.334], [4.726, 8.61, 7.398], [8.807, 0.345, 8.846], [3.287, 2.171, 5.491], [8.907, 5.871, 16.521], [3.953, 1.818, 8.546], [9.258, 9.986, 11.546], [2.821, 0.724, 6.038], [4.391, 4.727, 9.969], [9.991, 2.781, 5.878], [6.077, 3.078, 11.287], [9.069, 2.975, 8.347], [5.599, 6.596, 12.764], [6.768, 6.92, 7.598], [9.789, 1.638, 8.904], [0.836, 6.633, 6.857], [4.69, 0.2, 16.52], [7.237, 9.408, 7.352], [4.23, 9.936, 11.021], [10.391, 1.633, 10.402], [10.674, 1.244, 13.02], [3.229, 7.18, 5.784], [1.272, 0.677, 5.524], [8.64, 7.223, 11.718], [7.12, 3.258, 13.731], [6.138, 8.553, 9.635], [2.199, 5.433, 20.099], [10.132, 5.444, 20.335], [2.44, 3.69, 18.301], [11.247, 5.434, 23.988], [3.19, 5.44, 24.027], [8.758, 3.691, 22.219], [3.569, 2.033, 18.633], [2.042, 0.184, 23.608], [10.245, 0.295, 18.429], [11.284, 3.683, 22.03], [3.191, 8.933, 24.027], [10.136, 1.946, 20.416], [5.992, 5.446, 23.969], [1.124, 0.189, 19.919], [4.622, 8.938, 22.492], [1.065, 3.724, 19.893], [3.701, 5.418, 18.495], [2.18, 8.879, 20.138], [5.993, 1.945, 23.97], [2.533, 7.194, 18.265], [11.284, 7.185, 22.031], [6.033, 7.19, 22.01], [4.867, 1.856, 20.284], [7.4, 9.025, 20.204], [9.875, 5.441, 22.515], [4.048, 5.352, 16.551], [9.874, 1.941, 22.514], [2.042, 7.186, 23.609], [8.76, 7.193, 22.219], [7.283, 0.194, 23.602], [5.992, 8.943, 23.966], [3.636, 8.877, 18.649], [2.044, 3.685, 23.609], [3.504, 0.186, 22.209], [6.032, 3.689, 22.014], [5.141, 0.112, 18.152], [10.398, 6.933, 18.283], [4.922, 5.456, 20.284], [7.284, 3.692, 23.602], [2.142, 1.986, 20.149], [5.098, 7.3, 18.341], [8.432, 5.443, 24.032], [7.431, 1.955, 20.217], [3.506, 3.689, 22.212], [11.247, 8.942, 23.986], [8.877, 9.096, 18.778], [7.422, 5.366, 20.1], [3.194, 1.935, 24.027], [1.782, 5.034, 13.551], [7.284, 7.193, 23.599], [7.845, 7.245, 18.542], [5.846, 10.607, 15.422], [6.331, 7.194, 19.914], [8.861, 5.324, 18.669], [2.573, 0.192, 18.474], [4.624, 1.938, 22.495], [8.435, 1.945, 24.037], [8.756, 0.195, 22.22], [6.281, 3.68, 19.908], [8.432, 8.944, 24.033], [4.622, 5.44, 22.494], [6.287, 0.211, 19.899], [3.504, 7.188, 22.207], [9.874, 8.944, 22.513], [10.172, 8.888, 20.31], [7.748, 0.256, 18.36], [4.983, 3.625, 18.401], [6.031, 0.191, 22.013], [11.252, 1.935, 23.983], [11.282, 0.182, 22.028], [1.144, 7.129, 19.915], [8.917, 1.948, 18.842], [3.001, 7.064, 15.241], [9.2, 8.594, 16.765], [2.075, 2.558, 14.613], [6.351, 5.91, 11.49], [4.878, 9.024, 20.312], [1.624, 9.364, 10.926], [11.071, 7.116, 15.62], [10.782, 10.06, 15.215], [3.927, 1.639, 16.529], [6.025, 3.901, 15.938], [6.336, 0.194, 12.915], [6.748, 8.105, 15.995], [9.882, 5.719, 13.801], [7.668, 3.608, 18.238], [10.162, 3.624, 18.418]]}, "run_times": ["melt and quench of 2 cells with the learned potential PET-MAD, 64 runs (159 atoms): 1,761 to 6,635 s each on 4 vCPUs (AMD EPYC, Intel Xeon).", "r²SCAN relaxation, 123 runs (159 atoms): 126 to 4,817 s each on 16 vCPUs (AMD EPYC, Intel Xeon).", "HSE06 single point, 4 runs (159 atoms): 655 to 1,001 s each on 16 vCPUs (Intel Xeon)."]}